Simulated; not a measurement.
{"formula": "TiO2", "space_group": "I4_1/amd", "property": "point defect", "of": {"defect": "interstitial Mg"}, "method": {"name": "r²SCAN supercell at one k-point, searched from several starting structures in PBEsol, corrected for its size, and set against HSE06's band edges, with the energies of the states that are stable or nearly so from a larger supercell of 144 atoms", "program": "VASP 6.6.1, with our DFT code for the band edges and the permittivity, and pydefect 0.10.1 for the correction", "known_error": "This sort of defect wasn't checked systematically, but donors' levels deeper than 0.1 eV were 0.4 eV from measured ones on average, and anion vacancies' 0.6 eV; formation energies were 0.5 eV off for Schottky and Frenkel pairs, nearly all in halides, and a like calculation of neutral oxygen vacancies was 0.8 eV off; those tests had no larger supercell."}, "notes": ["Charges from +2 to 0 were calculated, in a supercell of 72 atoms whose images lie 9.6 Å apart. There, at one mean-value k-point, away from Γ, VASP relaxed eight defect structures with PBEsol, and then, with r²SCAN, the best at each charge that the defect held. A relaxation stops, often at its first step in the second functional, once it is predicted to gain under 4 meV more in the first or 8 meV in the second, and that gain is counted. One that runs out of steps may have up to 50 meV left. The size correction (after Kumagai and Oba) uses a static permittivity of 27 to 57 by axis.", "Only its likeliest places were calculated, so a lower one may have been missed. Only the nearest neighbours are listed, so longer bonds may be left out. In such a compound of Ti, HSE06's gap may be too wide as well as too narrow, and the levels' depths err with it. The edges' error also passes into the formation energies of charged states, and of those with a shallow or localised carrier.", "The remaining notes are on the crystal's structure and ground state.", "The gap in r²SCAN is typically 20 to 30% too narrow, by our tests."], "caution": "Some of these results are doubtful; see the notes after them.", "structure": {"origin_choice": 2, "cell": {"a": 3.778, "c": 9.583}, "sites": [["Ti", "4a", 0, 0.75, 0.125], ["O", "8e", 0, 0.25, 0.0823]], "relaxed_in": "r²SCAN", "starting_structure": "a measured one from the Crystallography Open Database"}, "values": {"host_band_gap_eV": 3.64, "stable_charges": [2, 1, 0], "further_charges_may_be_stable": true, "transition_levels": [{"charges": "+2/+1", "above_valence_band_eV": 3.62, "below_conduction_band_eV": 0.02, "kind": "shallow donor"}, {"charges": "+1/0", "above_valence_band_eV": 3.63, "below_conduction_band_eV": 0.0, "kind": "shallow donor"}], "formation_energy_with_fermi_level_at_valence_band_top_eV": {"+2": -6.13, "+1": -2.51, "0": 1.12}, "formation_energy_with_fermi_level_in_mid_gap_eV": -2.49, "growth_for_these_energies": {"favours_the_defect": "most", "chemical_potentials_from_elements_at_0_K_eV": {"Mg": -2.28}, "in_equilibrium_with": ["solid Ti₅O₉", "solid Mg₂Ti₇O₁₅ from the Materials Project"]}}, "ground_state": {"method": "r²SCAN", "program": "our DFT code", "energy_above_hull_meV_per_atom": 0, "magnetic_order": "none"}, "notes_on_the_results": {"notes": ["Aligned by the mean electrostatic potential, HSE06's valence-band top lies 0.63 eV below r²SCAN's, and its conduction-band bottom 0.49 eV above r²SCAN's, whose gap is 2.51 eV with the supercell's settings. Unless it is said below, a deep level stays put while those edges move, so its depth changes by that edge's shift.", "With r²SCAN, VASP also relaxed the states that are stable or nearly so in a larger supercell, of 144 atoms whose images lie 12.2 Å apart, and corrected them likewise. That changed their energies by −0.03 eV at +2. The results include those changes, while the structures and any other state's energy are the first cell's. Counting from the valence-band top, the first cell alone gave (+2/+1) shallow, about 0.017 eV from the conduction-band bottom by a hydrogen-like model; (+1/0) shallow, under 0.01 eV from the conduction-band bottom by a hydrogen-like model.", "The level (+2/+1) is shallow: no deeper state of its electron was found by a search that began in PBEsol, and a hydrogen-like model with a calculated band mass of 0.63 free-electron masses binds it by roughly 0.017 eV. The level (+1/0) is shallow: no deeper state of its electron was found by a search that began in PBEsol, and a hydrogen-like model with a calculated band mass of 0.63 free-electron masses binds it by under 0.01 eV.", "At a charge of +2, it has 5 O at 1.94 to 2.12 Å.", "From its element at 0 K, whatever else that would form, it costs 2.28 eV less.", "No run was made at a negative charge, since the search stops where PBEsol shows no level of the defect's own for more electrons, so such a state isn't ruled out.", "O₂ is taken as no richer than at 1000 K and 1 bar, and all else is at 0 K. With the Fermi level less than 3.07 eV above the valence-band top its energy is below zero, so it would form until it had pushed the Fermi level back.", "The functionals r²SCAN, HSE06 and DD-RSH-CAM agree that this defect can turn positive (a donor level), and that it is stable at a charge of +2, +1 and 0. A level counts here however deep it is, and needn't dope the crystal. Further charges may be stable in each. Of the levels that can be compared, (+2/+1) differs most: r²SCAN, HSE06 and DD-RSH-CAM put it 99%, 99% and 85% of the way up their gaps, and differ by 14% of the gap. In r²SCAN and HSE06 it is taken as shallow, with a hydrogen-like model's depth. Levels that aren't settled in DD-RSH-CAM are left out of this comparison, and the functionals may differ more on those. These results aren't independent: each hybrid starts from r²SCAN's structures and spins and tries no other charge, and r²SCAN takes HSE06's band edges.", "Across a series of dopants between the atoms in this crystal, r²SCAN, HSE06 and DD-RSH-CAM mostly agree on the trend of the levels that all three give as values. Among 14 dopants, 55 pairs of those levels have the same charges and lie at least 5% of the gap apart in some functional, and all three put 48 of these pairs in the same order. That leaves out any level that one of them doesn't settle, on which they may agree less. On whether a dopant can turn positive, negative, both or neither anywhere in the gap, they agree for 9 of the 9 whose stable charges all three give."]}, "run_times": {"this_property": ["Our DFT code, r²SCAN single point (6 atoms, 147 k-points): 3 s on 4 vCPUs (AMD EPYC).", "Our DFT code, HSE06 single point with band energies (6 atoms, 147 k-points, bands at 5 k-points): 23 s on 16 vCPUs (AMD EPYC).", "Our DFT code, r²SCAN single point with band energies (6 atoms, 243 k-points, bands at 4 k-points): 7 s on 4 vCPUs (AMD EPYC).", "Our DFT code, r²SCAN DFPT Γ-point phonons, permittivity and Born charges with their ground state (6 atoms, 200 k-points, further k-points of its own for the field's response): 23 s on 4 vCPUs (Intel Xeon).", "pydefect, finite-size charge corrections, 9 runs: 2 to 3 s each on 4 vCPUs (AMD EPYC), summing to 24 s.", "Its runs, timed or not, include those on the perfect crystal, and any on an element, but not those behind its hull of competing phases."]}}